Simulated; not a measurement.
{"formula": "Sr4PSe2Br", "space_group": "P2/m", "property": "relaxed structure and formation energy", "method": {"name": "r²SCAN+rVV10", "program": "dft"}, "notes": ["A learned potential took the relaxation's first steps, and DFT finished it. No distortion of lower symmetry was looked for, except any that an order of spins or orbitals brings, so the crystal may be unstable against one.", "The hull is built from a list of measured and predicted phases of these elements, in the same method. Most of those were relaxed by a learned potential and then loosely by DFT, which in a few left the potential's cell as it was.", "A label such as Sr1 counts that element's sites, in the structure's order.", "Our list of phases has no other structure of this formula, so none was compared."], "caution": "Some of these results are doubtful; see the notes after them.", "values": {"formation_energy_eV_per_atom": -2.077, "energy_above_hull_meV_per_atom": 32, "cohesive_energy_eV_per_atom": 4.35, "band_gap_eV": 1.09, "gap_is_direct": true, "least_direct_gap_eV": 1.09, "density_g_per_cm3": 4.21, "volume_Å3_per_atom": 30.56, "magnetic_order": "none", "dimensions_of_bonding": 3, "is_polar": false, "nearest_neighbours_Å": {"Sr–P": 3.02, "Sr–Se": 3.04, "Sr–Br": 3.17}, "neighbours": {"Sr1": "1 P at 3.02 Å, 3 Se (2 at 3.05 and 1 at 3.20 Å) and 2 Br at 3.23 Å [SrPSe₃Br₂ octahedron, angles 87 to 93°]", "Sr2": "3 Se (1 at 3.04 and 2 at 3.21 Å), 2 P at 3.06 Å and 1 Br at 3.17 Å [SrSe₃P₂Br octahedron]", "P": "6 Sr (2 at 3.02 and 4 at 3.06 Å)", "Se1": "6 Sr (2 at 3.04 and 4 at 3.05 Å)", "Se2": "6 Sr (2 at 3.20 and 4 at 3.21 Å)", "Br": "6 Sr (2 at 3.17 and 4 at 3.23 Å)"}, "lowest_mixture_of_other_formulas": [{"formula": "SrSe", "space_group": "Fm-3m", "share_of_atoms": 0.5, "formation_energy_eV_per_atom": -2.388, "structure_is_from": "the Materials Project"}, {"formula": "Sr2PBr", "space_group": "R-3m", "share_of_atoms": 0.5, "formation_energy_eV_per_atom": -1.83, "structure_is_from": "Alexandria"}], "energy_above_that_mixture_meV_per_atom": 32}, "structure": {"cell": {"a": 7.626, "b": 4.434, "c": 7.641, "beta": 108.88}, "sites": [["Sr", "2m", 0.2571, 0, 0.7717], ["Sr", "2n", 0.243, 0.5, 0.233], ["P", "1a", 0, 0, 0], ["Se", "1e", 0.5, 0.5, 0], ["Se", "1g", 0.5, 0, 0.5], ["Br", "1f", 0, 0.5, 0.5]], "relaxed_in": "r²SCAN+rVV10", "before_relaxation": {"source": "a calculated one from the Alexandria database", "space_group": "P2/m", "cell": {"a": 7.693, "b": 4.474, "c": 7.729, "beta": 108.76}, "sites": [["Sr", "2m", 0.2572, 0, 0.7738], ["Sr", "2n", 0.2425, 0.5, 0.2319], ["P", "1a", 0, 0, 0], ["Se", "1e", 0.5, 0.5, 0], ["Se", "1g", 0.5, 0, 0.5], ["Br", "1f", 0, 0.5, 0.5]]}}, "notes_on_the_results": {"notes": ["Through its 1 P, 3 Se and 2 Br, Sr1 shares edges with 12 Sr, and corners with 6 Sr (Sr–P/Se/Br–Sr 180°). Through its 2 P, 3 Se and 1 Br, Sr2 shares edges with 12 Sr, and corners with 6 Sr (Sr–Se/P/Br–Sr 180°).", "The formation energy is relative to fcc Sr (ferromagnetic in r²SCAN+rVV10, unlike the real metal; the moments lower that metal by about 8 meV per Sr atom), black P (measured enthalpies usually start from red P or else from white P, which lies higher), trigonal Se and solid Br₂.", "No moments survive from a start with parallel spins.", "The band gap is direct, at Γ.", "At its size, the gap in r²SCAN+rVV10 is typically 20 to 40% too narrow, by our tests, and can be under half the real one."], "on_the_method": {"known_error": "On compounds with a large volume per atom in our tests, it missed measured formation enthalpies by 0.06 eV per atom and volumes by 1.7% on average. Its competing phases and elements may have used any of our builds. Put on one zero, their energies agreed within 0.13 meV per atom in nine of ten, but about one magnetic run in fifty ended in another state."}}, "run_times": {"relaxation_and_ground_state": ["The learned potential PET-MAD, first guess at the structure, which DFT may not use (8 atoms): 11 s on 4 vCPUs (AMD EPYC).", "r²SCAN+rVV10 single point, 2 runs (8 atoms): 10 s (144 k-points) and 18 s (36 k-points, spin-polarised) on 4 vCPUs.", "r²SCAN+rVV10 relaxation (8 atoms, 36 k-points, 4 steps): 23 s on 4 vCPUs (Intel Xeon).", "r²SCAN+rVV10 single point with band energies (8 atoms, 36 k-points, bands at 108 k-points): 8 s on 16 vCPUs (Intel Xeon).", "r²SCAN+rVV10 single point with band energies (8 atoms, 36 k-points, bands at 21 k-points): 6 s on 4 vCPUs (AMD EPYC).", "Together these used 6.7 vCPU-minutes."]}}